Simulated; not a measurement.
{"fragment": "cyclo[C(CH2CH3)(SiH3)CHCHCHCH]", "formula": "SiC7H12", "face": "NiSi(111)", "about": "Part of a network of reactions for the thermal atomic layer deposition of NiSi on itself. The slab was cut from the crystal at rev-vdW-DF2's lattice (a = 5.156, b = 3.364, c = 5.600 Å), and is 8.2 Å thick, with its lowest 57% of atoms held and Ni and Si outermost. In rev-vdW-DF2 it had the lowest surface energy, by only 1 to 3%, of 39 endings of 9 low-index faces that aren't polar, each in its smallest cell, at chemical potentials midway between those of the film's equilibria with its two neighbouring solids. In rev-vdW-DF2's tests of this slab with Cl, CO and an adatom, a finer k-mesh than the energies' moved an energy of adsorption by up to 0.01 eV (0.8%), a wider cell (where the site was the same) by 0.009 eV (0.7%), and more held layers by 0.03 eV (2.3%), where the percentages are of those energies' mean size.", "method": "Plane-wave PAW DFT. rev-vdW-DF2 made the structures and vibrations, from starts that learned potentials proposed, and r²SCAN+rVV10, optB88-vdW and RPBE are single points on those structures. optB88-vdW is close kin to rev-vdW-DF2, so their agreement shows little, and RPBE has no dispersion, so it binds large fragments too weakly. A star marks what is adsorbed. Each fragment is alone in its cell on a clean face, where a film that grows is crowded and rough. Energies are electronic, with no zero-point energy unless they say so. The slab is Ni42Si48, with its lowest 51 atoms held, in a cell of 1.16 nm² by 27.5 Å, with a dipole correction. Its k-mesh is 2×2 shifted for structures and 3×3 shifted for energies, which are extrapolated from a Gaussian smearing of 0.2 eV. Each energy had a search for lower electronic states. rev-vdW-DF2's also tested for a magnet, and the other methods have spin only where it found one. Free molecules and solids were relaxed in rev-vdW-DF2 too, in cells and meshes of their own, and each method has one cutoff for them and the slab. Atoms count as bonded within 1.22 times the sum of their covalent radii plus 0.1 Å, and hollows of different stacking aren't told apart. Wavenumbers are with the slab held still, so by the reduced mass the stretch of a bond to one of its atoms is too low, by up to about half where that atom is much the lighter.", "search": "The learned potential PET-MAD relaxed 112 starts, which were made by bringing the free molecule down onto the face, and as that could put its centre on the slab, 72 more that were docked. It then tried 96 changes to the lowest. Another learned potential relaxed 144 more starts. DFT relaxed 5 of the proposed structures.", "known_errors": ["Against 9 binding energies of H, O and small molecules on Ru, Rh and Ir, derived from measurements, the mean absolute error was 0.33 eV (29% of the mean size) in rev-vdW-DF2, 0.49 (43%) in r²SCAN+rVV10, 0.33 (29%) in optB88-vdW and 0.29 (25%) in RPBE. In rev-vdW-DF2, all of them were too strong. RPBE's error is mostly that of NH₃ and two alkanes, which it binds too weakly or not at all. In rev-vdW-DF2, 7 differences between them of over 0.2 eV (0.61 on average) were 25% off, and 100% had the right sign. So rev-vdW-DF2 missed our pass mark (0.2 eV and 25%, with differences under 50% off and 85% right in sign). Trends between faces are barely tested. No measured case had a halogen, a precursor or a large ligand, or was on Mo or a compound.", "A random 75 early fragments were searched again, about three times as hard and from another seed. In rev-vdW-DF2 that found a state over 0.1 eV lower (3% of a mean formation energy) in 6 of them, by at most 0.8 eV. The larger ones among them had had about 50 to 65 starts on PET-MAD, where later ones have 112."], "first_starts_that_became_something_else_on_PET-MAD": {"cyclo[C(CH2CH3)(SiH2)CHCHCHCH]* + H*": 1, "[CH3][CH2][C]12[CH][CH][CH][CH]1[SiH3]2*": 1}, "adsorption_energy_eV": {"reaction": "cyclo[C(CH2CH3)(SiH3)CHCHCHCH](g) → cyclo[C(CH2CH3)(SiH3)CHCHCHCH]*", "rev-vdW-DF2": -1.75, "r²SCAN+rVV10": -2.06, "optB88-vdW": -1.71, "RPBE": -0.13, "range": "1.93 eV, 137% of their mean size (0.35 eV without RPBE)", "signs": "agree"}, "formation_energy_eV": {"reaction": "7 CH4(g) + SiH4(g) → cyclo[C(CH2CH3)(SiH3)CHCHCHCH]* + 10 H2(g)", "rev-vdW-DF2": 5.47, "r²SCAN+rVV10": 6.1, "optB88-vdW": 5.47, "RPBE": 8.19, "range": "2.72 eV, 43% of their mean size (0.63 eV without RPBE)", "signs": "agree"}, "desorption": {"about": "Whole, by detailed balance with an ideal gas, assuming that every collision sticks with no barrier, on 15 sites a nm². It may react sooner. The adsorbate's atoms vibrate harmonically on a rigid slab, with imaginary modes and those under 50 cm⁻¹ raised to that, which understates the entropy of what is loosely bound.", "°C": [200, 300, 400], "rev-vdW-DF2_zero_point_change_on_adsorbing_eV": -0.01, "free_energy_of_adsorption_at_10_Pa_eV": {"rev-vdW-DF2": [-0.25, 0.07, 0.38], "r²SCAN+rVV10": [-0.56, -0.24, 0.07], "optB88-vdW": [-0.21, 0.11, 0.42]}, "log10_rate_constant_per_s": {"rev-vdW-DF2": [1.2, 4.4, 6.7], "r²SCAN+rVV10": [-2.1, 1.7, 4.3], "optB88-vdW": [1.7, 4.8, 7.0], "range": [3.8, 3.1, 2.7]}, "unbound_at_this_structure_or_too_weakly_bound_for_a_rate_in": ["RPBE"]}, "in_rev-vdW-DF2": {"bonded": "C to 1 Si (×3); C to 1 Ni", "bonds_to_the_slab_Å": {"C13–Si(s)": [1.97], "C15–Si(s)": [1.9], "C17–Ni(s)": [2.11], "C19–Si(s)": [1.93]}, "own_bonds_Å": {"C1–C5": 1.53, "C5–C8": 1.53, "C8–Si9": 1.93, "Si9–H10": 1.49, "Si9–H11": 1.49, "Si9–H12": 1.5, "C8–C13": 1.55, "C13–C15": 1.54, "C15–C17": 1.54, "C8–C19": 1.54, "C17–C19": 1.53}, "bader_charge_e": -1.86, "bader_charges_e": {"C1": 0.02, "C5": 0.04, "C8": -0.59, "Si9": 2.61, "C13": -0.57, "C15": -0.63, "C17": -0.2, "C19": -0.6}, "work_function_eV": {"clean": 4.92, "with_it": 4.54}, "d_band_centre_of_the_bonded_atoms_when_clean_eV": -2.02, "largest_move_of_a_slab_atom_Å": 0.39, "wavenumbers_cm-1": "75 87 98 119 142 165 192 200 238 254 335 391 423 477 528 560 606 639 649 705 708 770 789 847 866 898 912 920 931 937 956 986 995 1020 1064 1069 1105 1119 1154 1173 1197 1226 1254 1304 1366 1412 1438 1442 2141 2152 2158 2872 2926 2931 2943 2945 2955 2989 3000 3013", "poses_and_their_eV_above_it_on_the_structures_mesh": [["C to 1 Si (×3); C to 1 Ni", 0.0], ["C to 1 Si (×2)", 0.16], ["C to 1 Si (×3); C to 1 Ni and 1 Si", 0.17]], "structure_Å": "C1 0.00 0.00 3.18; H2 -0.20 1.08 3.10; H3 -0.81 -0.52 2.65; H4 -0.07 -0.28 4.25; C5 1.37 -0.33 2.59; H6 1.42 0.06 1.56; H7 2.16 0.20 3.14; C8 1.72 -1.83 2.55; Si9 1.79 -2.47 4.36; H10 2.55 -3.75 4.45; H11 0.42 -2.72 4.90; H12 2.48 -1.45 5.21; C13 0.78 -2.76 1.74; H14 -0.18 -2.96 2.25; C15 1.61 -4.05 1.54; H16 1.33 -4.88 2.21; C17 3.09 -3.63 1.63; H18 3.71 -4.26 2.27; C19 3.08 -2.13 1.90; H20 3.96 -1.79 2.48; Si(s) 0.22 -2.24 -0.08; Si(s) 1.89 -4.61 -0.25; Ni(s) 4.06 -3.93 -0.22; Si(s) 3.37 -1.63 0.06"}, "doubts": ["Some of these results are doubtful; see the notes after them."], "notes_on_the_results": {"doubts": ["In DFT 1 of its 5 starts didn't stay whole, and the lowest of those became cyclo[C(CH2CH3)(SiH2)CHCHCHCH]* + H*, so this minimum may be a high and short-lived one, whose energy is no guide to how strongly the face binds it."]}, "run_times": ["a search for a fragment's poses with the learned potential PET-MAD (110 atoms): 1,531 s on 16 vCPUs (AMD EPYC).", "relaxations with a learned potential, and not DFT (110 atoms): 22 s on one shared H100.", "rev-vdW-DF2 relaxation of a slab, 6 runs (90 to 110 atoms): 40 to 385 s each on 16 vCPUs (AMD EPYC).", "rev-vdW-DF2 single point on a slab, with a search for lower electronic states, 3 runs (90 to 110 atoms): 25 to 495 s each on 16 vCPUs (AMD EPYC).", "r²SCAN+rVV10 single point on a slab, with a search for lower electronic states, 2 runs (90 to 110 atoms): 171 to 303 s each on 16 vCPUs (AMD EPYC).", "optB88-vdW single point on a slab, with a search for lower electronic states, 2 runs (90 to 110 atoms): 38 to 99 s each on 16 vCPUs (AMD EPYC).", "RPBE single point on a slab, with a search for lower electronic states, 2 runs (90 to 110 atoms): 40 to 45 s each on 16 vCPUs (AMD EPYC).", "rev-vdW-DF2 force constants of an adsorbate by finite differences in the DFT code, 4 runs (110 atoms): 673 to 970 s each on 16 vCPUs (AMD EPYC)."]}